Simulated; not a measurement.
{"title": "The residual resistivity of PtSi (MnP type) with a long-range order of 0.50", "composition, at.%": {"Si": 50.0, "Pt": 50.0}, "the perfect crystal": "PtSi (MnP type), Pnma (62)", "series": ["The residual resistivity of PtSi (MnP type) as it loses its order", "The residual resistivity of silicides with a long-range order of about 0.5"], "method": "The Kubo–Greenwood formula, summed by our own script on the levels and velocities of plane-wave PAW DFT in VASP 6.6.1, in r²SCAN, PBEsol and LDA, all on structures that PBEsol relaxed at 400 eV on 2×2×2 k-points. Each method has one self-consistent run on each cell, on 8 other inequivalent k-points, at 400 eV, with a Gaussian smearing of 0.1 eV and the PBE PAW datasets Si and Pt. The runs have no spin, and no moments were tried. A periodic cell conducts perfectly by itself, so each one's conductivity, as a mean over directions, was summed with an added scattering rate η of 0.1 to 0.5 eV (a Lorentzian's half width), and fitted to 1/(ρ + aη) + cη. The result is the cells' mean ρ, and the extrapolation is our own. The atoms are at rest, so it leaves out phonons, as well as grain boundaries, surfaces, spin–orbit coupling and localisation beyond the cell.", "structures found by": "Three supercells of different shapes each had 100 Si and 100 Pt sites. In each, 25 random atoms of each element swapped places. The long-range order is 1 less the shares of each element's sites that hold the other, so that 0 is random. Each cell was shaken and relaxed on the learned potential PET-MAD, and PBEsol then relaxed its atoms and its cell. The disorder is frozen in, and wasn't annealed. We didn't calculate whether the crystal would hold so much, or would hold it in this form, so a real film may instead have other defects, clusters or a second phase.", "our tests": "We compared about 680 of our results with about 3 defects for each 100 sites, in PBEsol, with the dilute limit by another method and program, which they needn't match exactly. In hosts with ample carriers, about 530 defects with no spin gave a median of 0.99 times that limit, with four fifths between 0.78 and 1.22 times, and all between 0.3 and 2.5. Another 70 weak scatterers, whose limit is under 5 µΩ·cm, gave 0.8 to 2.3 times, and 34 that were run with spin 0.2 to 1.9. In semimetals and other hosts with few carriers, 46 gave 0.1 to 3.3 times. That leaves out the cases that we call unresolved and ten whose guests lay in another place, and no larger amount was compared. The functionals share these errors, so their spread is no bound on them.", "lab check": "This method narrowly passed its lab check on crystals. r²SCAN (or PBEsol, for three with moments) was off by a factor of 1.32 on average, where our limit for passing is 1.35, against the measured residual resistivities of 21 crystals with 2 to 26% of vacancies or solutes. It gave 0.6 to 1.3 times the measured value, but 3.5 times for one nitride whose perfect crystal is unstable. It put in the right order all ten pairs that differ only in amount, and whose measured values differ by over 20%. None had interstitials or exchanged atoms, and none was of NiAl, TiN, Ru, Mo, Rh or Ir.", "doubts": ["Some of these results are doubtful; see the notes after them."], "results": {"r²SCAN": {"the residual resistivity, in µΩ·cm": 199, "the same from each cell alone, µΩ·cm": [221, 178, 199], "the same from η of 0.2 to 0.6 eV, µΩ·cm": 198, "states at the Fermi level, per eV and atom": 0.28, "the perfect crystal's states there": 0.27, "energy over the perfect crystal, eV per atom": 0.241}, "PBEsol": {"the residual resistivity, in µΩ·cm": 191, "the same from each cell alone, µΩ·cm": [212, 170, 192], "the same from η of 0.2 to 0.6 eV, µΩ·cm": 190, "states at the Fermi level, per eV and atom": 0.31, "the perfect crystal's states there": 0.29, "energy over the perfect crystal, eV per atom": 0.244}, "LDA": {"the residual resistivity, in µΩ·cm": 190, "the same from each cell alone, µΩ·cm": [210, 169, 191], "the same from η of 0.2 to 0.6 eV, µΩ·cm": 189, "states at the Fermi level, per eV and atom": 0.31, "the perfect crystal's states there": 0.28, "energy over the perfect crystal, eV per atom": 0.247}}, "the methods' range, as % of their mean": 5, "each element's rough share of the states at the Fermi level within the atoms' spheres, in r²SCAN, %": {"Si": 22, "Pt": 78}, "the relaxed cells, in PBEsol": {"density, g/cm³": 11.9, "the perfect crystal's density, g/cm³": 12.4, "swelling over the perfect crystal with as many sites, % by volume (unsure by 0.5 points or more)": 4.1, "the largest principal strain of any cell against the perfect crystal, at equal volumes, % (unsure by up to 2 points)": 7.9, "rms move of the atoms from their sites, Å": 0.83, "shortest and typical distance from an atom of the first element to the nearest of the second, Å": {"Pt–Pt": [2.61, 2.78], "Pt–Si": [2.27, 2.37], "Si–Si": [2.32, 2.57]}}, "the first cell": {"vectors, Å": [[5.83, 3.807, -12.046], [11.613, 7.157, 5.865], [5.693, -14.319, 0.206]], "atoms, Å": [["Si", 12.66, -9.45, -8.64], ["Si", 10.82, 6.37, -9.59], ["Si", 9.73, 4.56, -6.85], ["Si", 7.22, -12.08, 0.64], ["Si", 10.84, -7.52, 2.74], ["Si", 15.53, -6.1, -6.35], ["Si", 9.56, -8.02, 0.01], ["Si", 12.12, -4.9, -7.72], ["Si", 14.3, -5.74, -9.74], ["Si", 15.37, -2.43, -6.35], ["Si", 8.58, -4.49, 1.67], ["Si", 12.22, -5.42, 0.84], ["Si", 10.78, -1.71, -7.22], ["Si", 10.17, -0.47, -3.68], ["Si", 12.52, 0.79, -8.36], ["Si", 10.67, -0.82, 2.26], ["Si", 15.86, 1.06, -6.35], ["Si", 7.76, -0.89, 0.42], ["Si", 14.92, 2.83, -7.79], ["Si", 7.23, 1.24, -1.81], ["Si", 10.41, 2.84, -3.51], ["Si", 9.74, 1.17, -0.41], ["Si", 7.9, 2.83, -6.01], ["Si", 10.53, 2.69, 2.66], ["Si", 14.48, 5.36, -6.4], ["Si", 10.1, 5.13, -0.79], ["Si", 13.38, -7.87, -5.77], ["Si", 17.95, -5.94, -8.29], ["Si", 15.49, 7.96, -6.59], ["Si", 12.58, -9.9, -0.5], ["Si", 9.03, 4.71, 1.75], ["Si", 12.69, -6.22, -2.22], ["Si", 15.95, -4.37, -3.43], ["Si", 13.33, -4.36, -5.36], ["Si", 14.03, -3.7, -1.81], ["Si", 14.47, -4.76, 0.73], ["Si", 16.64, -6.44, 0.23], ["Si", 12.19, -2.16, -2.72], ["Si", 16.12, -1.06, -3.4], ["Si", 15.18, -2.36, -0.3], ["Si", 13.61, -0.5, -5.51], ["Si", 18.98, -1.08, -5.29], ["Si", 12.16, -3.09, 3.32], ["Si", 16.15, -1.2, 2.78], ["Si", 15.84, -2.72, 5.11], ["Si", 13.22, -0.74, 0.53], ["Si", 11.62, -0.95, 4.52], ["Si", 12.56, 1.17, -2.5], ["Si", 16.47, 2.52, -3.05], ["Si", 15.44, 1.04, -0.49], ["Si", 13.2, 3.03, -5.6], ["Si", 12.8, 1.15, 3.5], ["Si", 5.14, -4.22, -3.04], ["Si", 3.6, -6.08, -0.48], ["Si", 13.4, 2.92, 0.48], ["Si", 5.32, -6.4, -4.19], ["Si", 12.62, 4.7, -2.99], ["Si", 15.92, 4.55, -1.42], ["Si", 16.74, 4.71, -6.09], ["Si", 12.25, 5.06, 3.53], ["Si", 5.05, -1.07, -3.37], ["Si", 3.88, -2.52, -0.27], ["Si", 14.22, 6.42, 0.41], ["Si", 16.45, -7.35, 4.34], ["Si", 14.8, 4.5, 1.66], ["Si", 12.87, 7.87, -2.74], ["Si", 4.75, 2.94, -9.57], ["Si", 4.86, 1.04, -6.67], ["Si", 19.12, -4.28, -5.42], ["Si", 17.82, -4.81, 2.68], ["Si", 4.59, 2.27, -3.12], ["Si", 3.67, 0.53, -0.57], ["Si", 19.14, -4.1, 0.36], ["Si", 5.89, 0.74, -4.57], ["Si", 2.64, 1.37, -4.31], ["Si", 17.71, -2.74, -2.73], ["Si", 9.83, -7.93, -8.8], ["Si", 9.12, -9.68, -6.52], ["Si", 19.21, -1.1, -1.66], ["Si", 11.0, -8.39, -2.54], ["Si", 11.88, -9.87, -5.06], ["Si", 7.53, -9.03, -4.29], ["Si", 19.39, 0.92, -2.98], ["Si", 9.71, -6.42, -6.08], ["Si", 19.04, 3.37, -5.33], ["Si", 17.61, 2.24, -0.72], ["Si", 10.21, -5.66, -9.89], ["Si", 6.5, -5.73, -1.69], ["Si", 10.66, -4.73, -3.36], ["Si", 7.83, -3.12, -5.35], ["Si", 6.9, -3.5, -0.84], ["Si", 8.9, -6.76, -3.51], ["Si", 7.85, -2.58, -8.09], ["Si", 10.42, -0.45, -9.71], ["Si", 7.71, -0.18, -11.57], ["Si", 6.22, -7.41, 1.43], ["Si", 6.73, 1.03, -8.63], ["Si", 10.83, 2.79, -9.34], ["Si", 9.58, 0.94, -6.07], ["Si", 8.07, 2.25, -10.71], ["Pt", 5.99, 0.7, 1.49], ["Pt", 11.07, -8.32, -6.67], ["Pt", 8.92, 4.59, -10.28], ["Pt", 14.5, -7.88, -7.93], ["Pt", 12.1, -6.96, -8.89], ["Pt", 11.06, -9.66, 1.58], ["Pt", 14.42, -4.36, -7.56], ["Pt", 12.37, -1.6, -9.07], ["Pt", 10.72, -4.97, 2.61], ["Pt", 8.56, -6.99, 2.0], ["Pt", 14.52, -0.45, -7.67], ["Pt", 6.91, -2.42, -2.94], ["Pt", 9.16, -2.99, -0.26], ["Pt", 7.87, -0.78, -5.22], ["Pt", 11.75, -1.8, -5.07], ["Pt", 5.73, -0.64, -1.02], ["Pt", 9.5, -2.74, -3.76], ["Pt", 8.76, -0.63, -1.79], ["Pt", 11.61, -2.55, 1.0], ["Pt", 11.31, 2.42, -7.05], ["Pt", 8.47, -2.17, 2.3], ["Pt", 11.64, 1.01, -4.69], ["Pt", 5.37, 2.3, -0.82], ["Pt", 8.1, 1.63, -3.99], ["Pt", 8.92, 3.06, -1.6], ["Pt", 13.1, 4.27, -7.99], ["Pt", 7.59, 3.01, 0.96], ["Pt", 11.66, 1.18, 1.17], ["Pt", 11.44, 6.48, -7.23], ["Pt", 8.89, 0.77, 1.83], ["Pt", 8.36, 2.97, 3.67], ["Pt", 6.28, 3.84, -3.02], ["Pt", 10.78, 6.59, -3.28], ["Pt", 11.31, 4.42, -5.02], ["Pt", 11.91, -7.6, -0.38], ["Pt", 8.57, 4.67, -4.69], ["Pt", 14.02, -8.49, -1.99], ["Pt", 12.29, 7.04, 1.81], ["Pt", 11.44, 4.38, 1.26], ["Pt", 17.21, -4.0, -6.99], ["Pt", 14.28, -8.66, 4.1], ["Pt", 15.04, -5.86, -1.6], ["Pt", 17.29, -5.7, -4.8], ["Pt", 11.72, -4.09, -1.36], ["Pt", 14.23, -6.34, -4.25], ["Pt", 13.01, -6.49, 2.96], ["Pt", 15.68, -5.75, 2.54], ["Pt", 20.37, -2.62, -6.51], ["Pt", 17.23, -0.96, -6.8], ["Pt", 14.49, -7.55, 0.74], ["Pt", 14.1, -4.07, 4.22], ["Pt", 11.51, -0.49, -1.17], ["Pt", 14.33, -2.56, -4.07], ["Pt", 14.23, -0.6, -1.85], ["Pt", 17.02, -3.05, 1.1], ["Pt", 14.28, -2.47, 1.91], ["Pt", 14.1, -0.85, 4.4], ["Pt", 17.27, 0.69, -4.43], ["Pt", 11.64, 3.07, -1.29], ["Pt", 14.47, 1.38, -4.3], ["Pt", 14.33, 2.75, -1.76], ["Pt", 11.73, 2.95, 4.76], ["Pt", 14.45, 1.08, 1.74], ["Pt", 3.05, -4.19, -1.85], ["Pt", 17.58, 4.5, -3.84], ["Pt", 13.09, 6.36, -4.87], ["Pt", 12.32, 6.04, -1.01], ["Pt", 14.75, 4.29, -4.08], ["Pt", 14.92, 6.69, -1.87], ["Pt", 5.42, -3.01, -5.18], ["Pt", 2.92, -1.3, -2.13], ["Pt", 17.48, 8.41, -5.0], ["Pt", 17.53, -4.67, -1.25], ["Pt", 14.71, 8.46, -4.39], ["Pt", 20.45, -4.67, -1.66], ["Pt", 16.91, -4.94, 4.94], ["Pt", 8.19, -12.19, -1.78], ["Pt", 19.85, 1.16, -5.35], ["Pt", 10.98, -9.33, -10.39], ["Pt", 16.9, -0.91, -1.05], ["Pt", 19.86, -2.64, -3.72], ["Pt", 6.31, -9.77, -2.19], ["Pt", 8.85, -10.35, 0.08], ["Pt", 7.38, -6.89, -5.4], ["Pt", 5.4, -7.5, -0.79], ["Pt", 8.74, -8.7, -2.2], ["Pt", 10.45, -3.6, -8.76], ["Pt", 6.2, -9.78, 0.62], ["Pt", 8.35, -4.68, -7.09], ["Pt", 9.94, -5.62, -0.01], ["Pt", 11.34, -6.79, -4.28], ["Pt", 8.57, -4.86, -2.21], ["Pt", 10.91, -4.29, -5.78], ["Pt", 6.07, -0.96, -7.44], ["Pt", 8.65, -1.88, -10.29], ["Pt", 8.84, -0.36, -7.89], ["Pt", 1.17, -0.13, -0.3], ["Pt", 5.79, -2.64, 1.12], ["Pt", 5.95, 3.15, -7.37], ["Pt", 8.67, 2.58, -8.29]]}, "notes_on_the_results": {"doubts": ["Even with no defects, the shaken crystal's atoms ended 0.10 Å (rms) from the sites that another functional gave, so the host is unstable, or its structure depends on the functional. Its own distortion is in these values and in the perfect crystal's.", "In our other runs, in r²SCAN, this crystal distorted throughout a point defect's cell, so part of the value may come from the host's own distortion.", "In the relaxation up to 60% of a cell's atoms on sites moved by over 0.6 Å, so the lattice has partly rebuilt itself, and the name says only how it began.", "A cell changed its shape by 8%, which a film's surroundings might not allow.", "A relaxation stopped early, with forces of up to 0.31 eV/Å and pressures of up to 0.2 GPa."]}, "run_times": ["relaxations with the learned potential PET-MAD, and not DFT, 4 runs (200 atoms): 63 to 1,331 s each on 4 vCPUs (AMD EPYC, Intel Xeon).", "PBEsol relaxation, in VASP, 9 runs (200 atoms): 545 to 5,183 s each on 32 vCPUs (AMD EPYC, Intel Xeon).", "r²SCAN single point with optical matrix elements, in VASP, 6 runs (200 atoms): 1,294 to 2,615 s each on 32 vCPUs (AMD EPYC, Intel Xeon).", "PBEsol single point with optical matrix elements, in VASP, 6 runs (200 atoms): 803 to 1,888 s each on 32 vCPUs (AMD EPYC, Intel Xeon).", "LDA single point with optical matrix elements, in VASP, 6 runs (200 atoms): 789 to 1,956 s each on 32 vCPUs (AMD EPYC, Intel Xeon)."]}